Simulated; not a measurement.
{"formula": "Mg4InGa3", "space_group": "P4/mmm", "property": "electric field gradients and quadrupole couplings", "method": {"name": "r²SCAN", "program": "dft", "known_error": "In our tests on 74 crystals, 83 quadrupole couplings of various elements lay typically 10% from the measured ones, and within 25% four times in five, though small ones can be far off."}, "notes": ["Spin–orbit coupling is left out, which can move the gradients at and beside In. In our tests it moved some heavy elements' by next to nothing, and Bi's in Bi₂Se₃ by over half."], "caution": "Some of these results are doubtful; see the notes after them.", "values": {"sites": null}, "structure": {"cell": {"a": 4.808, "c": 6.858}, "sites": [["Mg", "4i", 0, 0.5, 0.2623], ["In", "1a", 0, 0, 0], ["Ga", "1b", 0, 0, 0.5], ["Ga", "1c", 0.5, 0.5, 0], ["Ga", "1d", 0.5, 0.5, 0.5]], "relaxed_in": "r²SCAN", "starting_structure": "a calculated one from the Alexandria database"}, "ground_state": {"method": "r²SCAN", "program": "dft", "energy_above_hull_meV_per_atom": 64, "magnetic_order": "none"}, "notes_on_the_results": {"notes": ["The gradients are for atoms at rest. Vzz is the tensor's principal value of largest size, in 10²¹ V/m², and η its asymmetry. C_Q is the size of eQVzz/h, for ⁶⁹Ga, which has spin 3/2 and Q = +171 mb (Stone, IAEA, INDC(NDS)-0833, 2021). A site's number counts its element's sites in the structure's order. None is given as a value, since a gradient at Ga didn't settle.", "At Ga1, Vzz = +0.65 along c and η = 0, so ⁶⁹Ga has C_Q = 2.68 MHz and its NQR line at 1.34 MHz.", "The gradient at Ga2 didn't settle, since its Vzz of about −0.29 changes by 0.13 on a coarser mesh of k-points.", "The gradient at Ga3 didn't settle, since its Vzz of about −0.10 changes by 0.18 on a coarser mesh of k-points.", "By Löwdin's projections, Ga1's p orbital along the axis of Vzz holds 0.92 electrons, and the two across it 0.94 each on average. These counts move charge from anions to cations, so they compare only between sites with like neighbours, and to about 0.03 electron. In our tests an imbalance of under 0.2 electron followed the gradient poorly.", "Vzz at other sites: Mg −0.07, In −0.43. Vzz at In is unsure, since it changes much with the k-points.", "At another element's site that isn't called unsure, a coarser mesh of k-points may change the gradient by up to a quarter, or by 0.04 × 10²¹ V/m² where it is small.", "The remaining notes are on the crystal's structure and ground state.", "Started from a learned potential's guess instead, DFT relaxes the crystal into another form, with space group P4/mmm and 19.57 Å³ per atom, which is 19 meV per atom lower, and which the energy above the hull doesn't count."]}, "run_times": {"this_property": ["r²SCAN single point with electric field gradients (8 atoms, 2,592 k-points): 11 s on 16 vCPUs (AMD EPYC).", "r²SCAN single point with electric field gradients (8 atoms, 1,210 k-points): 22 s on 4 vCPUs (Intel Xeon).", "r²SCAN single point (8 atoms, 500 k-points): 14 s on 4 vCPUs (AMD EPYC).", "Together these used 5.3 vCPU-minutes."]}}